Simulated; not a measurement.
{"formula": "TiTa2C2", "space_group": "C2/c", "property": "plasma frequency and Fermi velocity", "method": {"name": "r²SCAN", "program": "The DFT code and BoltzTraP2 26.3.1", "known_error": "In our tests on 28 metals, its plasma frequencies missed the measured ones by 13% in the median and were mostly too high, most of all in the magnets Fe and FeSn, at 1.7 and 2.6 times the measured."}, "notes": ["BoltzTraP2 interpolated the bands from 3757 irreducible k-points. The sums over the Fermi surface are at 300 K, without spin–orbit coupling. The plasma frequency is Drude's, unscreened. All electrons are taken to have one mean free path λ, which isn't calculated. Correlations that make electrons heavier are left out."], "caution": "The crystal's structure or ground state is in some doubt; see the notes after the results.", "structure": {"cell": {"a": 5.364, "b": 9.334, "c": 5.376, "beta": 109.68}, "sites": [["Ti", "4e", 0, 0.0713, 0.25], ["Ta", "4e", 0, 0.4284, 0.25], ["Ta", "4e", 0, 0.7524, 0.25], ["C", "8f", 0.2478, 0.0827, 0.0014]], "relaxed_in": "r²SCAN", "starting_structure": "a calculated one from the Alexandria database"}, "values": {"plasma_frequency_eV": 3.65, "rms_fermi_velocity_1e5_m_per_s": 3.44, "resistivity_times_mean_free_path_1e-16_ohm_m2": 14.1, "lowest_plasma_frequency_eV": 2.89, "highest_plasma_frequency_eV": 4.82, "resistivity_times_mean_free_path_along_best_axis_1e-16_ohm_m2": 9.2, "resistivity_times_mean_free_path_along_worst_axis_1e-16_ohm_m2": 20.5}, "ground_state": {"method": "r²SCAN", "program": "dft", "energy_above_hull_meV_per_atom": 121, "magnetic_order": "none"}, "notes_on_the_results": {"notes": ["The plasma frequency is 4.82 eV along [101], 2.91 along [10−1] and 2.89 along b, with a root mean square of 3.65. On their own k-mesh, these sums have 0.55 states per eV and atom at the Fermi level.", "The resistivity times λ is 9.20 × 10⁻¹⁶ Ω m² at 2° from [101], 18.1 at 2° from [10−1] and 20.5 along b, with a harmonic mean of 14.1.", "The remaining notes are on the crystal's structure and ground state.", "The crystal lies 121 meV per atom above another structure of this formula, one from our own calculations in space group R-3m."]}, "run_times": {"this_property": ["r²SCAN single point with band energies, 8 runs (10 atoms, 360 k-points): from 9 s (bands at 165 k-points) to 41 s (bands at 1,879 k-points) on 16 vCPUs (AMD EPYC), summing to 2.7 min.", "BoltzTraP2, band interpolation and Boltzmann transport, 3 runs (10 atoms, 5 bands): from 4 s (165 irreducible k-points) to 10 s (1,241 irreducible k-points) on 4 vCPUs (AMD EPYC), summing to 20 s.", "BoltzTraP2, band interpolation and Boltzmann transport (10 atoms, 5 bands, 3,757 irreducible k-points): 34 s on 32 vCPUs (Intel Xeon).", "Together these used 62 vCPU-minutes."]}}